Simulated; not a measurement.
{"step": "SiHF2* → SiF2* + H*", "face": "Rh(111)", "about": "Part of a network of reactions for the thermal atomic layer deposition of Rh on itself. The slab was cut from the crystal at rev-vdW-DF2's lattice (a = 3.811 Å), and is 6.6 Å thick, with its lowest 50% of atoms held. In rev-vdW-DF2's tests of this slab with Cl, CO and an adatom, a finer k-mesh than the energies' moved an energy of adsorption by up to 0.01 eV (0.6%), a wider cell (where the site was the same) by 0.04 eV (2.1%), and more held layers by 0.06 eV (3.0%), where the percentages are of those energies' mean size. The clean slab has no moment in rev-vdW-DF2, but r²SCAN+rVV10 has a magnetic state that is 3 meV an atom lower, which isn't used.", "method": "Plane-wave PAW DFT in our DFT code. rev-vdW-DF2 made the structures and vibrations, from starts that learned potentials proposed, and r²SCAN+rVV10, optB88-vdW and RPBE are single points on those structures. optB88-vdW is close kin to rev-vdW-DF2, so their agreement shows little, and RPBE has no dispersion, so it binds large fragments too weakly. A star marks what is adsorbed. Each fragment is alone in its cell on a clean face, where a film that grows is crowded and rough. Energies are electronic, with no zero-point energy unless they say so. The slab is Rh64, with its lowest 32 atoms held, in a cell of 1.01 nm² by 22.5 Å, with a dipole correction. Its k-mesh is 2×2 shifted for structures and 3×3 shifted for energies, which are extrapolated from a Gaussian smearing of 0.2 eV. Each energy had a search for lower electronic states. rev-vdW-DF2's also tested for a magnet, and the other methods have spin only where it found one. Wavenumbers are with the slab held still, so by the reduced mass the stretch of a bond to one of its atoms is too low, by up to about half where that atom is much the lighter. Reactants and products are each at their lowest found, and apart, from runs that aren't among those timed here. Atoms count as bonded within 1.22 times the sum of their covalent radii plus 0.1 Å, and hollows of different stacking aren't told apart.", "search": "The learned potential PET-MAD began 18 scans and 40 guesses with the bonds half made, and refined the lowest, which it also tried at 24 other places. Another learned potential climbed from 32 copies of the lowest tops. DFT tried 2 of the lowest paths, and a lower one may exist. Moves between sites and conformers are taken to be faster than the step. One calculator jumped between all these structures, which is the likely cause of any warning on its trajectory's energy.", "known_errors": ["Against 15 barriers of small molecules on Ru, Rh, Ir and NiAl, derived from measurements (three are those of functionals that match molecular beams, one of them RPBE), the mean absolute error was 0.41 eV (46% of the mean size) in rev-vdW-DF2, 0.50 (55%) in r²SCAN+rVV10, 0.35 (39%) in optB88-vdW and 0.16 (18%) in RPBE. On average rev-vdW-DF2 put the 7 from the gas 0.56 eV (77%) too low, the 5 splittings on the surface 0.29 eV (31%) too low and the 3 recombinations 0.28 eV (22%) too high. In rev-vdW-DF2, 29 differences between them of over 0.2 eV (0.87 on average) were 58% off, and 86% had the right sign. So rev-vdW-DF2 missed our pass mark (0.2 eV and 25%, with differences under 50% off and 85% right in sign). RPBE met it. Trends between faces are barely tested. No measured case had a halogen, a precursor or a large ligand, or was on Mo or a silicide.", "A random 162 steps were searched again on PET-MAD alone, about three times as hard and from another seed. In rev-vdW-DF2 its top was over 0.1 eV lower (about 14% of a typical barrier) in 24, and that much higher in 11. Only 10 of the lower ones were converged saddles that lead to the products, and those were at most 0.5 eV lower.", "As a test of the program alone, VASP made r²SCAN+rVV10 single points on the same structures for 1099 steps of smaller fragments without spin. Its barriers differed from our DFT code's by a mean 0.004 eV (0.6% of their mean size), and by at most 0.03."], "outcome": "The top is a saddle that was converged on DFT's forces, with a negative curvature along its mode. DFT relaxations from its two sides gave the structures before and after it. Those could stop at 0.05 eV/Å, so either may be a shelf and no true minimum. The saddle's mode hardly changes the reacting Si–H distance, so it's mainly another motion, such as a turn, a slide or an approach to the slab.", "top_above_the_reactants_eV": {"rev-vdW-DF2": 0.01, "r²SCAN+rVV10": 0.03, "optB88-vdW": 0.02, "RPBE": -0.01, "range": "0.04 eV, of values near zero (0.02 eV without RPBE)"}, "reaction_energy_eV": {"rev-vdW-DF2": -1.04, "r²SCAN+rVV10": -1.14, "optB88-vdW": -0.9, "RPBE": -0.93, "range": "0.24 eV, 24% of their mean size (0.24 eV without RPBE)", "signs": "agree"}, "rates": {"about": "By transition-state theory, at kT/h over the highest in free energy of the top and the two sides, with no tunnelling, diffusion or count of equivalent paths. Where two fragments meet, a constant is per site, and is to be multiplied by both coverages. The adsorbate's atoms vibrate harmonically on a rigid slab, with imaginary modes and those under 50 cm⁻¹ raised to that, which understates the entropy of what is loosely bound.", "°C": [200, 300, 400], "forward": {"rev-vdW-DF2_zero_point_change_to_the_top_eV": -0.01, "rev-vdW-DF2_prefactor_over_the_top_at_300_°C_per_s": "1.4e+12", "log10_rate_constant_per_s": {"rev-vdW-DF2": [12.1, 12.1, 12.1], "r²SCAN+rVV10": [11.9, 12.0, 12.0], "optB88-vdW": [12.0, 12.0, 12.1], "RPBE": [12.4, 12.3, 12.3], "range": [0.5, 0.3, 0.3], "range_without_RPBE": [0.2, 0.1, 0.1]}}, "backward": {"rev-vdW-DF2_zero_point_change_to_the_top_eV": 0.05, "rev-vdW-DF2_prefactor_over_the_top_at_300_°C_per_s": "5.2e+12", "log10_rate_constant_per_s": {"rev-vdW-DF2": [1.0, 3.1, 4.5], "r²SCAN+rVV10": [-0.2, 2.0, 3.6], "optB88-vdW": [2.4, 4.2, 5.5], "RPBE": [2.4, 4.2, 5.5], "range": [2.6, 2.2, 1.9], "range_without_RPBE": [2.6, 2.2, 1.9]}}}, "in_rev-vdW-DF2": {"apart": {"SiHF2*": "Si to 1 Rh", "SiF2*": "Si to 3 Rh", "H*": "H to 3 Rh"}, "along_the_path": {"before": {"eV_against_the_top_on_the_structures_mesh": -0.02, "parting_Si2–H3_Å": 1.49, "bonded": "Si to 1 Rh"}, "top": {"eV_against_the_top_on_the_structures_mesh": 0.0, "parting_Si2–H3_Å": 1.5, "bonded": "Si to 1 Rh"}, "after": {"eV_against_the_top_on_the_structures_mesh": -1.15, "parting_Si2–H3_Å": 3.0, "bonded": "Si to 3 Rh; H to 3 Rh"}}, "at_the_top": {"bonds_to_the_slab_Å": {"Si2–Rh(s)": [2.3]}, "own_bonds_Å": {"F1–Si2": 1.62, "Si2–H3": 1.5, "Si2–F4": 1.62}, "bader_charge_e": 0.27, "bader_charges_e": {"F1": -0.86, "Si2": 2.62, "H3": -0.63, "F4": -0.86}, "work_function_eV": {"clean": 5.43, "with_it": 5.89}, "d_band_centre_of_the_bonded_atoms_when_clean_eV": -1.77, "largest_move_of_a_slab_atom_Å": 0.06, "wavenumbers_cm-1": "29i 23 37 144 158 284 320 757 761 783 841 2068", "structure_Å": "F1 0.00 0.00 3.06; Si2 1.45 0.03 2.34; H3 2.15 -1.21 2.82; F4 2.23 1.25 3.04; Rh(s) 1.29 0.29 0.06"}}, "run_times": ["a search for a fragment's poses with the learned potential PET-MAD (68 atoms): 533 s on 16 vCPUs (AMD EPYC).", "a search for a step's saddles with the learned potential PET-MAD (68 atoms): 1,010 s on 16 vCPUs (Intel Xeon).", "rev-vdW-DF2 search for a saddle and its ends in our DFT code, with the learned potential PET-MAD choosing the steps, 2 runs (68 atoms): 345 to 392 s each on 16 vCPUs (AMD EPYC).", "rev-vdW-DF2 relaxation of a slab in our DFT code (64 atoms): 27 s on 16 vCPUs (AMD EPYC).", "rev-vdW-DF2 single point on a slab in our DFT code, with a search for lower electronic states, 3 runs (64 to 68 atoms): 21 to 322 s each on 16 vCPUs (AMD EPYC).", "r²SCAN+rVV10 single point on a slab in our DFT code, with a search for lower electronic states, 2 runs (64 to 68 atoms): 103 to 194 s each on 16 vCPUs (AMD EPYC, Intel Xeon).", "optB88-vdW single point on a slab in our DFT code, with a search for lower electronic states, 2 runs (64 to 68 atoms): 43 to 59 s each on 16 vCPUs (AMD EPYC).", "RPBE single point on a slab in our DFT code, with a search for lower electronic states, 2 runs (64 to 68 atoms): 26 to 81 s each on 16 vCPUs (AMD EPYC, Intel Xeon).", "searches for saddles and their ends with a learned potential, and not DFT (68 atoms): 17 s on one shared H100.", "rev-vdW-DF2 force constants of an adsorbate by finite differences in our DFT code (68 atoms): 784 s on 16 vCPUs (Intel Xeon)."]}